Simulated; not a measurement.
{"formula": "CaH2P2O7", "space_group": "C2/c", "property": "point defect", "of": {"defect": "Mn on Ca's site"}, "method": {"name": "r²SCAN supercell at one k-point, searched from several starting structures in PBEsol, corrected for its size, and set against HSE06's band edges", "program": "VASP 6.6.1, with our DFT code for the band edges and the permittivity, and pydefect 0.10.1 for the correction", "known_error": "Twenty-nine levels of Ti to Cu, nearly all in tetrahedral semiconductors, were 0.2 eV from measured ones on average, but both in gaps of over 3.5 eV were 0.8 too high; formation energies were 0.5 eV off for Schottky and Frenkel pairs, nearly all in halides, and a like calculation of neutral oxygen vacancies was 0.8 eV off."}, "notes": ["Charges from +3 to −1 were calculated, in a supercell of 96 atoms whose images lie 10.9 Å apart. There, at one mean-value k-point, away from Γ, VASP relaxed 27 defect structures with PBEsol, and then, with r²SCAN, the best at each charge that the defect held. A relaxation stops, often at its first step in the second functional, once it is predicted to gain under 4 meV more in the first or 8 meV in the second, and that gain is counted. One that runs out of steps may have up to 50 meV left. The size correction (after Kumagai and Oba) uses a static permittivity of 5.0 to 7.0 by axis.", "Only the nearest neighbours are listed, so longer bonds may be left out.", "The remaining notes are on the crystal's structure and ground state.", "The gap in r²SCAN is typically 20 to 30% too narrow, by our tests."], "caution": "Some of these results are doubtful; see the notes after them.", "values": {"stable_charges": null, "transition_levels": null, "formation_energy_with_fermi_level_at_valence_band_top_eV": null, "formation_energy_with_fermi_level_in_mid_gap_eV": null}, "structure": {"cell": {"a": 7.355, "b": 8.094, "c": 9.81, "beta": 100.97}, "sites": [["Ca", "4a", 0, 0, 0], ["H", "8f", 0.2138, 0.293, 0.1509], ["P", "8f", 0.1643, 0.3849, 0.6907], ["O", "4e", 0, 0.5252, 0.25], ["O", "8f", 0.0918, 0.24, 0.6049], ["O", "8f", 0.1949, 0.1728, 0.174], ["O", "8f", 0.2433, 0.0206, 0.8755]], "relaxed_in": "r²SCAN", "starting_structure": "a calculated one from the Materials Project"}, "ground_state": {"method": "r²SCAN", "program": "our DFT code", "energy_above_hull_meV_per_atom": 0, "magnetic_order": "none"}, "notes_on_the_results": {"notes": ["The band edges are HSE06's, by our DFT code, 7.7 eV apart. Aligned by the mean electrostatic potential, HSE06's valence-band top lies 0.83 eV below r²SCAN's, and its conduction-band bottom 0.35 eV above r²SCAN's, whose gap is 6.52 eV with the supercell's settings. Unless it is said below, a deep level stays put while those edges move, so its depth changes by that edge's shift.", "The defect's levels aren't settled, since at a charge of +3 a run didn't finish or didn't settle.", "The study goes on without counting those runs of the defect, so none of the numbers below is settled. That leaves no calculated state at a charge of +3, though one there may be stable. It may lie far lower, so any formation energy below may be far too high, and any charge beyond those that were calculated is a guess. As the Fermi level rises through the gap, the defect's charge goes from +2 to +1, then 0. (+2/+1) lies 0.99 eV above the valence-band top and 6.71 eV below the conduction-band bottom. (+1/0) lies 2.00 eV above the valence-band top and 5.70 eV below the conduction-band bottom.", "At a charge of +2, with three unpaired electrons and 92% of the atoms' spin on one Mn, it has 6 O at 1.92 to 1.99 Å, where Ca had 6 O at 2.24 to 2.45 Å. At a charge of +1, with four unpaired electrons and 96% of the atoms' spin on one Mn, it has 6 O at 1.93 to 2.34 Å, where Ca had 6 O at 2.24 to 2.45 Å. At a charge of 0, with five unpaired electrons and 97% of the atoms' spin on one Mn, it has 6 O at 2.11 to 2.37 Å, where Ca had 6 O at 2.24 to 2.45 Å.", "Formation energy, not settled: 0.01 eV with the Fermi level in mid-gap (−2.98 eV at the valence-band top and 0.01 eV at the conduction-band bottom), under the conditions of growth that favour the defect most, with chemical potentials, counted from the elements at 0 K, of −2.93 eV for Mn and −6.58 eV for Ca, in equilibrium with solid MnH₂P₂O₇ from the Materials Project. Where the energy is below zero, the defect would form until it had moved the Fermi level.", "At a charge of +1 the defect can capture an electron from the conduction-band bottom, which frees 5.70 eV. Its luminescence isn't settled, since its levels aren't, so these numbers are only for information. The atoms then move, by 4.6 amu^½ Å in mass-weighted distance, and give 1.74 eV to phonons, so the emission peaks at 3.96 eV. Of that relaxation, 0.43 eV is the correction for the cell's size, mostly for the ions' polarisation beyond it. The motion and its forces are only those within the cell. By the forces that set off that motion, the phonons' mean energy is 95 meV, and so the Huang–Rhys factor is 18. That makes the band 0.95 eV wide at half its height in the cold, and 0.98 eV at 300 K. The two states' parabolas cross 2.3 eV up, which is the classical barrier to capture without light. Any error in HSE06's gap passes into these energies.", "At a charge of +3 and +1 at least one starting structure didn't settle, or rearranged the whole cell, and is left out. Where Mn has a partly filled d or f shell, its levels are less sure, since r²SCAN misplaces such a shell."]}, "run_times": {"this_property": ["Our DFT code, r²SCAN single point (24 atoms, 30 k-points): 14 s on 4 vCPUs (AMD EPYC).", "Our DFT code, HSE06 single point with band energies (24 atoms, 18 k-points, bands at 1 k-point): 42 s on 16 vCPUs (AMD EPYC).", "Our DFT code, r²SCAN single point with band energies (24 atoms, 75 k-points, bands at 4 k-points): 4 s on 16 vCPUs (AMD EPYC).", "Our DFT code, r²SCAN DFPT Γ-point phonons, permittivity and Born charges with their ground state (24 atoms, 30 k-points, further k-points of its own for the field's response): 35 s on 16 vCPUs (AMD EPYC).", "pydefect, finite-size charge corrections, 22 runs: 1 to 4 s each on 4 vCPUs, summing to 49 s.", "Its runs, timed or not, include those on the perfect crystal, and any on an element, but not those behind its hull of competing phases."]}}